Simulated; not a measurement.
{"formula": "Zn6Ga5", "space_group": "C2/m", "property": "Bader charges", "method": {"name": "r²SCAN, with Bader's analysis of the density", "program": "our DFT code", "known_error": "In our tests on over 100 crystals, our DFT code's and VASP's mean charges of an element differed by 0.01 e in the median, and by about 0.3 e at most, in perchlorates, where our DFT code's match a calculation with all the electrons."}, "notes": ["Sites are numbered by element in the order of the structure's list, and are given only where an element's atoms differ by 0.05 e or more.", "A Bader charge is not an oxidation state: in a salt it's usually smaller, and in an alloy it also counts how the atoms share the space.", "Our own script averages the atoms' charges, and gives any maximum of the density on a bond between two like atoms of a non-metal or metalloid to those atoms.", "Electrons between the atoms, as in an electride, count as an atom's unless the density has a maximum there."], "values": {"mean_charges_e": {"Zn": 0.0, "Ga": 0.0}, "charges_of_unlike_sites_e": {"Zn1": 0.05, "Zn2": -0.02, "Ga1": -0.09, "Ga2": 0.02, "Ga3": 0.02}, "mean_basin_volumes_Å3": {"Zn": 15.5, "Ga": 17.9}}, "structure": {"cell": {"a": 6.307, "b": 11.595, "c": 5.111, "beta": 102.88}, "sites": [["Zn", "4i", 0.3249, 0, 0.7652], ["Zn", "8j", 0.1636, 0.3801, 0.7026], ["Ga", "2a", 0, 0, 0], ["Ga", "4g", 0, 0.2452, 0], ["Ga", "4h", 0, 0.1476, 0.5]], "relaxed_in": "r²SCAN", "starting_structure": "a calculated one from the Alexandria database"}, "ground_state": {"method": "r²SCAN", "program": "our DFT code", "energy_above_hull_meV_per_atom": 101, "magnetic_order": "none"}, "run_times": {"this_property": ["Our DFT code, r²SCAN single point with Bader charges (11 atoms, 576 k-points): 21 s on 16 vCPUs (AMD EPYC)."]}}